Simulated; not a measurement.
{"formula": "SrCu2Sb2", "space_group": "P4/nmm", "property": "core-level shift in X-ray photoemission", "of": {"line": "Cu 2p", "reference": "copper, in space group 225"}, "method": {"name": "r²SCAN without spin–orbit coupling, with a core electron lifted to the Fermi level on one atom in a supercell of 40 atoms, and the valence electrons relaxed (ΔSCF). Our own script subtracts the reference crystal's result", "program": "VASP 6.6.1", "known_error": "In our tests on 43 lines of metals it missed the measured shifts by 0.3 eV on average, and Pd's and Pt's in intermetallics were about 0.6 too high."}, "notes": ["The sites of Cu are numbered as the structure lists them, and a value without a site is the mean over its atoms.", "A positive shift is a higher binding energy than the reference's. The initial-state part is from the level's depth in the ground state, and the screening part is positive where the hole is screened less well than in the reference. Satellites, vibrations and surfaces are left out.", "The level's depth is from the crystal's own cell, and the screening part from two runs of the supercell with the same settings, with the hole and without. There the hole's atom is a species of its own, and the others may have softer PAW files.", "The reference was calculated at its measured structure."], "caution": "The crystal's structure or ground state is in some doubt; see the notes after the results.", "values": {"binding_energy_from_the_fermi_level_eV": 933.07, "binding_energy_shift_eV": 0.37, "initial_state_part_eV": 0.05, "screening_part_eV": 0.32, "binding_energy_from_the_fermi_level_by_site_eV": {"Cu1": 932.9, "Cu2": 933.25}, "binding_energy_shift_by_site_eV": {"Cu1": 0.2, "Cu2": 0.55}, "initial_state_part_by_site_eV": {"Cu1": -0.22, "Cu2": 0.32}, "screening_part_by_site_eV": {"Cu1": 0.41, "Cu2": 0.23}, "counted_from": "the Fermi level", "reference_counted_from": "the Fermi level"}, "structure": {"origin_choice": 2, "cell": {"a": 4.557, "c": 10.802}, "sites": [["Sr", "2c", 0.25, 0.25, 0.2372], ["Cu", "2a", 0.75, 0.25, 0], ["Cu", "2c", 0.25, 0.25, 0.6328], ["Sb", "2b", 0.75, 0.25, 0.5], ["Sb", "2c", 0.25, 0.25, 0.8707]], "relaxed_in": "r²SCAN", "starting_structure": "a calculated one from the Materials Project"}, "ground_state": {"method": "r²SCAN", "program": "our DFT code", "energy_above_hull_meV_per_atom": 0, "magnetic_order": "none"}, "notes_on_the_results": {"notes": ["The remaining notes are on the crystal's structure and ground state.", "Learned potentials relaxed some other structures of this formula and put them higher, and DFT didn't calculate them, so one may still be lower."]}, "run_times": {"this_property": ["VASP, r²SCAN ground state with its core levels, 2 runs: 18 s (1 atom, 26×26×26 k-mesh) and 2.1 min (10 atoms, 384 k-points) on 16 vCPUs.", "VASP, r²SCAN ΔSCF core-level binding energy from a ground state and a core-hole run, 3 runs: from 3.9 min (27 atoms, 4×4×4 k-mesh) to 13 min (40 atoms, 36 k-points) on 16 vCPUs (AMD EPYC), summing to 22 min.", "Together these used 6.4 vCPU-hours.", "Its runs, timed or not, include those on its reference."]}}